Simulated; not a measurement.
{"formula": "BaFe2(PO4)2", "space_group": "P3_121", "property": "refractive index and optical absorption", "method": {"name": "r²SCAN+U by independent particles, moved to HSE06's gap, without excitons, local fields, phonons or spin–orbit coupling", "program": "dft", "known_error": "We have no test on magnets, and in our tests on 54 other crystals with direct gaps over 1.2 eV, it missed the refractive index measured below the gap by 3% on average."}, "notes": ["In a magnet one shift for all transitions is crude, and those within an ion's own shell, which colour many such crystals, are missing.", "The onsets share the error of HSE06's gap. In our tests on 44 magnetic insulators of 3d metals, HSE06 missed the measured gap, mostly an edge of absorption, by 0.7 eV on average, and was usually too wide.", "The remaining notes are on the crystal's structure and ground state.", "In our tests on oxides, the gap in r²SCAN with a U missed measured ones by 0.5 eV on average, and was about as often too wide as too narrow.", "r²SCAN+U can choose the wrong magnetic order, or give one to a crystal that really has none."], "caution": "The crystal's structure or ground state is in some doubt; see the notes after the results.", "structure": {"cell": {"a": 5.268, "c": 24.783}, "sites": [["Ba", "3a", 0.0203, 0, "1/3"], ["Fe", "6c", 0.2827, 0.6616, 0.7764], ["P", "6c", 0.328, 0.6803, 0.9114], ["O", "6c", 0.0202, 0.6289, 0.9232], ["O", "6c", 0.0194, 0.571, 0.2692], ["O", "6c", 0.0655, 0.6255, 0.6048], ["O", "6c", 0.2867, 0.6125, 0.5178]], "relaxed_in": "r²SCAN+U (U = 2.5 eV on Fe)", "starting_structure": "a calculated one from the Open Quantum Materials Database"}, "values": {"refractive_index_at_long_wavelengths": 1.64, "electronic_permittivity": 2.69, "refractive_index_at_589_nm": 1.66, "refractive_index_at_589_nm_by_polarisation": {"across c": 1.65, "along c": 1.67}, "birefringence_at_long_wavelengths": 0.01, "birefringence_at_589_nm": 0.011, "abbe_number": 50, "onset_of_direct_absorption_at_1_per_μm_eV": 4.11, "onset_above_band_gap_eV": 0.5, "onset_of_direct_absorption_at_10_per_μm_eV": 6.47, "direct_absorption_at_589_nm_per_μm": 0, "efficiency_of_an_ideal_solar_cell_0.5_μm_thick_by_direct_absorption_percent": 0.1}, "ground_state": {"method": "r²SCAN+U", "program": "dft", "energy_above_hull_meV_per_atom": 30, "magnetic_order": "antiferromagnetic", "kind_of_order_is_decided_in_this_method": false}, "notes_on_the_results": {"notes": ["Every transition is moved up by 0.67 eV, which makes the least direct gap 3.61 eV, as in HSE06. That is also its band gap.", "The transition across r²SCAN+U's least direct gap, at Γ, is weak: its Kane energy 2|p|²/m is 0.02 eV, as a mean over polarisations (0.03 across c and 0.01 along c). That is summed over the 3 transitions within about 0.03 eV of the lowest. No transition at that point up to 3.0 eV higher has a mean Kane energy of 1 eV.", "Direct absorption that is under 1 per μm, but can still matter in a thick piece, begins at the least direct gap of 3.61 eV.", "Some polarisation reaches 1 per μm at 4.07 eV, and at 4.58 eV all of them do, a spread of 0.51 eV. By axis, it is first reached at 4.07 eV across c and 4.57 eV along c. In between, the strongest absorption falls back to 0.07 per μm, at 4.50 eV.", "The remaining notes are on the crystal's structure and ground state.", "The crystal lies 30 meV per atom above another structure of this formula, one from the Materials Project in space group R-3.", "The magnetic order is undecided, since the lowest states are too close to rank with confidence.", "The gap depends on the order: in r²SCAN+U and on the same k-points, another state, with a net moment of 2.7 μB per formula unit, has a gap that is 0.08 eV narrower."]}, "run_times": {"this_property": ["HSE06 single point with band energies (39 atoms, 16 k-points, bands at 5 k-points, spin-polarised): 4.7 min on 32 vCPUs (AMD EPYC).", "r²SCAN+U single point with independent-particle optics (39 atoms, 98 k-points, 319 bands, k·p interpolation between the k-points, spin-polarised): 16 min on 16 vCPUs (Intel Xeon).", "r²SCAN+U single point with independent-particle optics (39 atoms, 98 k-points, 1 k-point for the optics, 108 empty bands, spin-polarised): 14 min on 16 vCPUs (Intel Xeon).", "Together these used 11 vCPU-hours."]}}